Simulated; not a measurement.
{"material": "amorphous Ga₀.₈La₀.₂O₁.₅ on GaN", "family": "amorphous insulators on GaN and silicon carbide", "design": {"channel": "GaN", "host": "Ga", "guest": "La", "share": 0.2, "nitrogen": 0}, "what": "one cell of amorphous Ga₀.₈La₀.₂O₁.₅", "formula": "Ga37La9O69", "method": "Quenched from the melt with the learned potential PET-MAD, which also gave the vibrations, and relaxed with its cell in r²SCAN (our DFT code). The gap with vibrations is from one snapshot, so its difference from the gap at rest is noisy. A gap is at Γ. It passes over one filled level for every 20 anions, and up to as many empty ones that are spread over fewer than ten atoms. The optical permittivity is from r²SCAN in VASP.", "check_against_measurements": {"summary": "Barriers for holes were compared with 18 photoemission values from three groups, mostly of simple oxides on GaN. A change of insulator within one group's values was 0.63 eV off, against 1.03 eV for predicting no change, but among the metal oxides alone it was hardly better than predicting no change. Barriers for electrons failed the same check (1.6 eV off, no better than no change), and oxynitrides, the interface's own dipole and the other properties are unchecked.", "properties": {"barrier for holes": {"bar": "missed, with an error in a change of 0.63 eV, where 0.5 was allowed and predicting no change gives 1.03", "least_change_taken_as_resolved": "0.65 eV"}}, "failed": {"barrier for electrons": "an error in a change of 1.63 eV, against a bar of 0.50 and 1.60 for predicting no change"}}, "known_limit": "Against 12 measured cases on GaN and SiC, ten of this method's conduction edges were within about 0.8 eV, as often high as low. MgO's was about 3 eV too low, and that of an oxide of Al and Ti 1.5 eV too high. So a change in the barrier for electrons between insulators was no better than predicting none.", "caveats": ["By our own rule, a cell is partly crystallised if its cations' strongest Bragg peak is over half a perfect crystal's. Glassy ones have 0.15 to 0.4 of it, and some lie between.", "The hybrid's gaps of these glasses can miss those of real films by about 2 eV either way. Silica's is 9.9 eV against a measured 8.9 (Afanas'ev and Stesmans, 2000), and MgO's barriers on GaN are 2.3 eV for holes and 0.1 for electrons, against a measured 1.2 and 2.8 (Supardan and colleagues, 2019)."], "quench_ps": 15.0, "partly_crystallised": false, "density_g_cm3": 5.204, "optical_permittivity_zz": 3.496, "gap_ev": {"r2scan": 3.04, "hse06": 4.124, "dielectric_dependent_pbe0": 5.207, "dielectric_dependent_pbe0_with_vibrations": 5.179}, "cations": {"Ga": {"anions_around": 4.27, "median_bond_angstrom": 1.867}, "La": {"anions_around": 6.556, "median_bond_angstrom": 2.486}}, "largest_force_left_ev_angstrom": 0.038, "structure_from_learned_potential": {"lattice_angstrom": [[11.605, 0.0, 0.0], [0.0, 11.605, 0.0], [0.0, 0.0, 11.605]], "sites_fractional": [["O", 0.6833, 0.5556, 0.7427], ["Ga", 0.0009, 0.126, 0.7038], ["Ga", 0.0772, 0.3753, 0.7709], ["O", 0.0677, 0.886, 0.4594], ["O", 0.0394, 0.3966, 0.4421], ["O", 0.0745, 0.2585, 0.6644], ["O", 0.6752, 0.3175, 0.772], ["Ga", 0.5605, 0.6527, 0.2851], ["O", 0.1023, 0.381, 0.9275], ["O", 0.7727, 0.8307, 0.2096], ["O", 0.9055, 0.3969, 0.78], ["O", 0.4522, 0.5638, 0.7105], ["O", 0.5546, 0.4815, 0.9347], ["O", 0.4816, 0.0609, 0.3318], ["O", 0.9104, 0.7137, 0.3564], ["Ga", 0.731, 0.579, 0.0487], ["La", 0.2538, 0.9702, 0.6641], ["O", 0.3548, 0.029, 0.1159], ["O", 0.294, 0.2306, 0.297], ["La", 0.2481, 0.2788, 0.5137], ["Ga", 0.8953, 0.7308, 0.1983], ["Ga", 0.4346, 0.7677, 0.0942], ["Ga", 0.638, 0.0259, 0.354], ["La", 0.5467, 0.6872, 0.8379], ["Ga", 0.6586, 0.3633, 0.924], ["O", 0.6158, 0.8773, 0.4261], ["Ga", 0.4443, 0.2164, 0.3242], ["Ga", 0.9073, 0.3117, 0.4448], ["Ga", 0.7401, 0.529, 0.4666], ["O", 0.3654, 0.1898, 0.9231], ["O", 0.5029, 0.7925, 0.2302], ["O", 0.4328, 0.568, 0.3154], ["O", 0.2562, 0.3964, 0.7569], ["O", 0.6718, 0.0733, 0.1987], ["O", 0.4551, 0.8662, 0.9723], ["Ga", 0.8584, 0.7691, 0.8833], ["O", 0.4725, 0.3253, 0.7067], ["O", 0.2754, 0.8071, 0.1266], ["O", 0.9601, 0.1691, 0.3769], ["Ga", 0.771, 0.8139, 0.3925], ["O", 0.2435, 0.882, 0.8605], ["Ga", 0.6849, 0.2371, 0.1717], ["O", 0.8014, 0.9811, 0.386], ["O", 0.1973, 0.0853, 0.493], ["Ga", 0.7511, 0.0267, 0.8328], ["O", 0.7778, 0.389, 0.3885], ["O", 0.7309, 0.9881, 0.987], ["O", 0.2762, 0.5132, 0.5188], ["Ga", 0.625, 0.3181, 0.4283], ["Ga", 0.7155, 0.8663, 0.644], ["Ga", 0.301, 0.5342, 0.6733], ["Ga", 0.9697, 0.8718, 0.589], ["O", 0.0608, 0.8338, 0.7119], ["O", 0.5997, 0.0682, 0.8137], ["O", 0.5824, 0.7853, 0.6541], ["Ga", 0.0589, 0.9518, 0.1442], ["O", 0.1262, 0.5736, 0.085], ["Ga", 0.9504, 0.1789, 0.2152], ["Ga", 0.818, 0.2776, 0.7283], ["O", 0.7272, 0.7021, 0.948], ["O", 0.0643, 0.26, 0.1484], ["La", 0.5355, 0.1392, 0.6336], ["La", 0.2508, 0.2168, 0.0964], ["O", 0.9707, 0.8481, 0.9572], ["O", 0.0745, 0.5086, 0.6828], ["Ga", 0.2924, 0.928, 0.0034], ["Ga", 0.4815, 0.4928, 0.0785], ["O", 0.3553, 0.4018, 0.0771], ["O", 0.6869, 0.657, 0.3865], ["O", 0.041, 0.7978, 0.1858], ["O", 0.4157, 0.6326, 0.0186], ["O", 0.9292, 0.6534, 0.793], ["Ga", 0.8384, 0.536, 0.7333], ["O", 0.608, 0.5639, 0.1534], ["Ga", 0.0802, 0.6723, 0.7152], ["O", 0.8298, 0.8056, 0.552], ["Ga", 0.5691, 0.4489, 0.6887], ["O", 0.0643, 0.6704, 0.5419], ["O", 0.3222, 0.1603, 0.6723], ["La", 0.5283, 0.0671, 0.9966], ["O", 0.5753, 0.2989, 0.2706], ["O", 0.9235, 0.0332, 0.1559], ["O", 0.7932, 0.8771, 0.7835], ["La", 0.3303, 0.9417, 0.3067], ["O", 0.8604, 0.5318, 0.5701], ["Ga", 0.4969, 0.8361, 0.5285], ["O", 0.8693, 0.599, 0.1261], ["O", 0.8341, 0.2772, 0.1757], ["Ga", 0.0864, 0.9216, 0.8782], ["O", 0.8452, 0.2389, 0.5751], ["Ga", 0.167, 0.6964, 0.1667], ["O", 0.2298, 0.6457, 0.7666], ["O", 0.1897, 0.6782, 0.3262], ["O", 0.1349, 0.0138, 0.27], ["O", 0.466, 0.271, 0.4722], ["O", 0.1408, 0.9993, 0.0211], ["Ga", 0.3505, 0.2666, 0.7889], ["Ga", 0.0686, 0.0456, 0.4144], ["Ga", 0.3258, 0.623, 0.414], ["Ga", 0.779, 0.9709, 0.133], ["O", 0.6201, 0.4437, 0.5331], ["Ga", 0.8098, 0.0853, 0.5118], ["O", 0.7166, 0.0225, 0.6258], ["O", 0.6218, 0.2505, 0.028], ["La", 0.9677, 0.4216, 0.0707], ["O", 0.958, 0.0351, 0.5757], ["O", 0.8648, 0.1391, 0.7953], ["O", 0.3676, 0.7707, 0.4643], ["La", 0.2532, 0.5206, 0.9426], ["Ga", 0.0615, 0.7403, 0.3987], ["O", 0.1037, 0.0493, 0.7868], ["O", 0.6735, 0.1612, 0.4464], ["Ga", 0.0194, 0.5184, 0.5355], ["O", 0.4342, 0.9706, 0.5795], ["O", 0.7816, 0.4419, 0.9864]]}, "structure_after_r2scan": {"lattice_angstrom": [[11.655, -0.035, 0.123], [-0.035, 11.507, 0.263], [0.123, 0.263, 11.746]], "sites_fractional": [["O", 0.6854, 0.5551, 0.7381], ["Ga", 0.996, 0.1222, 0.701], ["Ga", 0.0754, 0.3731, 0.7731], ["O", 0.0551, 0.8892, 0.4471], ["O", 0.0425, 0.3969, 0.4448], ["O", 0.0737, 0.2582, 0.669], ["O", 0.676, 0.3215, 0.7762], ["Ga", 0.5606, 0.6506, 0.2838], ["O", 0.0978, 0.3915, 0.9261], ["O", 0.7754, 0.834, 0.2121], ["O", 0.9037, 0.392, 0.7788], ["O", 0.4549, 0.5573, 0.7128], ["O", 0.5572, 0.4833, 0.9366], ["O", 0.4841, 0.0621, 0.3324], ["O", 0.9077, 0.7096, 0.357], ["Ga", 0.7324, 0.5796, 0.0545], ["La", 0.2481, 0.9671, 0.6719], ["O", 0.3554, 0.0305, 0.1174], ["O", 0.298, 0.2347, 0.3005], ["La", 0.2493, 0.2798, 0.516], ["Ga", 0.8949, 0.7321, 0.2002], ["Ga", 0.4362, 0.7678, 0.09], ["Ga", 0.6413, 0.0281, 0.3544], ["La", 0.5527, 0.6804, 0.8352], ["Ga", 0.6656, 0.3699, 0.924], ["O", 0.6134, 0.8757, 0.4239], ["Ga", 0.4471, 0.2189, 0.3271], ["Ga", 0.9088, 0.3143, 0.4444], ["Ga", 0.7447, 0.5298, 0.4654], ["O", 0.3628, 0.1882, 0.9262], ["O", 0.5039, 0.7913, 0.2232], ["O", 0.4315, 0.5661, 0.3174], ["O", 0.2566, 0.3935, 0.76], ["O", 0.6753, 0.0753, 0.1987], ["O", 0.452, 0.8763, 0.9719], ["Ga", 0.8588, 0.7631, 0.8787], ["O", 0.4748, 0.3179, 0.703], ["O", 0.2791, 0.807, 0.1284], ["O", 0.9579, 0.1706, 0.3778], ["Ga", 0.7697, 0.8137, 0.3928], ["O", 0.2366, 0.8792, 0.8708], ["Ga", 0.685, 0.2405, 0.1713], ["O", 0.8009, 0.982, 0.3877], ["O", 0.1885, 0.0887, 0.5028], ["Ga", 0.7465, 0.021, 0.8315], ["O", 0.7824, 0.3941, 0.3858], ["O", 0.7315, 0.993, 0.9877], ["O", 0.2785, 0.5105, 0.5222], ["Ga", 0.6276, 0.3207, 0.4252], ["Ga", 0.7149, 0.8623, 0.6431], ["Ga", 0.3056, 0.5311, 0.673], ["Ga", 0.9676, 0.8688, 0.5827], ["O", 0.0644, 0.8317, 0.6982], ["O", 0.5967, 0.0654, 0.8124], ["O", 0.5801, 0.7823, 0.653], ["Ga", 0.0628, 0.958, 0.1574], ["O", 0.1291, 0.5776, 0.0856], ["Ga", 0.9468, 0.1811, 0.218], ["Ga", 0.8153, 0.2763, 0.7254], ["O", 0.7258, 0.6996, 0.9468], ["O", 0.0647, 0.2639, 0.1528], ["La", 0.5321, 0.1322, 0.63], ["La", 0.2521, 0.2188, 0.1064], ["O", 0.9646, 0.8398, 0.957], ["O", 0.0746, 0.5075, 0.6808], ["Ga", 0.2927, 0.9318, 0.0057], ["Ga", 0.4813, 0.4931, 0.0773], ["O", 0.354, 0.4032, 0.076], ["O", 0.6848, 0.6563, 0.3837], ["O", 0.0434, 0.7988, 0.1909], ["O", 0.4167, 0.635, 0.0151], ["O", 0.9293, 0.6515, 0.7885], ["Ga", 0.8401, 0.5345, 0.7305], ["O", 0.6049, 0.5627, 0.1536], ["Ga", 0.0829, 0.6709, 0.7065], ["O", 0.8272, 0.8016, 0.5516], ["Ga", 0.5725, 0.4444, 0.6874], ["O", 0.0661, 0.6701, 0.5356], ["O", 0.3208, 0.1567, 0.677], ["La", 0.5288, 0.074, 0.995], ["O", 0.5784, 0.3036, 0.2703], ["O", 0.9257, 0.0364, 0.1582], ["O", 0.7858, 0.8721, 0.783], ["La", 0.3401, 0.9351, 0.3026], ["O", 0.8619, 0.5287, 0.5686], ["Ga", 0.4953, 0.8337, 0.5291], ["O", 0.8681, 0.6022, 0.1295], ["O", 0.8336, 0.2812, 0.1767], ["Ga", 0.0831, 0.924, 0.8939], ["O", 0.843, 0.2391, 0.5743], ["Ga", 0.169, 0.696, 0.1686], ["O", 0.2321, 0.6451, 0.7577], ["O", 0.1909, 0.6793, 0.3267], ["O", 0.1431, 0.0227, 0.2715], ["O", 0.468, 0.2705, 0.4713], ["O", 0.1395, 0.9994, 0.0267], ["Ga", 0.3508, 0.2631, 0.7887], ["Ga", 0.0717, 0.0507, 0.4136], ["Ga", 0.3246, 0.6226, 0.4131], ["Ga", 0.7812, 0.9752, 0.1307], ["O", 0.6247, 0.4398, 0.533], ["Ga", 0.8096, 0.0853, 0.5101], ["O", 0.7115, 0.0196, 0.6223], ["O", 0.6236, 0.2546, 0.0301], ["La", 0.9683, 0.4269, 0.0721], ["O", 0.9534, 0.033, 0.5776], ["O", 0.8595, 0.1342, 0.7912], ["O", 0.371, 0.7687, 0.4596], ["La", 0.2523, 0.5255, 0.9398], ["Ga", 0.0584, 0.7424, 0.3926], ["O", 0.0941, 0.0445, 0.7895], ["O", 0.6753, 0.1624, 0.4434], ["Ga", 0.0212, 0.5169, 0.5356], ["O", 0.4282, 0.9643, 0.5818], ["O", 0.7851, 0.4477, 0.9874]]}, "run_times": ["r²SCAN and HSE06 on the channel's crystal in our DFT code (4 atoms): 11 s on 16 vCPUs (Intel Xeon).", "melt, quench and vibrations of the glass with PET-MAD, 6 runs (115 atoms): 2,805 to 3,115 s each on 4 vCPUs (AMD EPYC).", "r²SCAN relaxation of the glass in our DFT code, 6 runs (115 atoms): 160 to 260 s each on 16 vCPUs (AMD EPYC, Intel Xeon).", "levels of the glass in our DFT code, once with HSE06 and twice with dielectric-dependent PBE0, 6 runs (115 atoms): 448 to 508 s each on 16 vCPUs (AMD EPYC).", "melt and quench of the insulator on the channel with PET-MAD, 10 runs (302 atoms): 1,049 to 3,264 s each on 16 vCPUs (AMD EPYC, Intel Xeon).", "r²SCAN relaxation of the stack in our DFT code, 10 runs (392 atoms): 477 to 1,492 s each on 16 vCPUs (AMD EPYC, Intel Xeon)."]}